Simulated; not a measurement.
{"formula": "C17H13ClFNO3", "space_group": "P-1", "property": "orbital make-up of the electronic states", "method": {"name": "r²SCAN+rVV10, with Löwdin's projections of the states", "program": "our DFT code", "known_error": "In our tests on 61 crystals, our DFT code and VASP agreed within 0.05 eV on a centre and 1 point on a share nine times in ten, but another choice of orbitals often changes a share by 10 to 60% of itself, and typically moves a centre by 0.1 eV, or by 0.3 for an early metal's d and 0.7 for a metal's p."}, "notes": ["Our DFT code projects the states on free atoms' orbitals, made orthogonal by Löwdin's method, and our own script averages over energy, so counts and shares are approximate.", "A shell's centre is the mean energy of the middle 80% of its filled states, over all its element's atoms, and its marks are the means around their 10% and 90% points. Its count includes its share of the bonds, so a formally empty shell has one too.", "Energies are from the valence-band top, and states are counted down to −12 eV. A shell may have gaps between its marks, so its centre is a mean and needn't be a level. Weight in a distant band can pull a mark far out, and the centre too.", "The shares of the highest filled and the lowest empty state are means over any states that are degenerate with them. Those within 0.3 eV can differ, since a flatter band nearby can outweigh that state.", "The rest of the states lies in shells that aren't named, such as most elements' outer s, or in no orbital, as between the atoms."], "caution": "Some of these results are doubtful; see the notes after them.", "values": {"filled_shells": {"C 2p": {"electrons_per_atom": 2.7, "centre_eV": -5.18, "lower_mark_eV": -9.6, "upper_mark_eV": -1.4}, "H 1s": {"electrons_per_atom": 0.7, "centre_eV": -5.59, "lower_mark_eV": -9.9, "upper_mark_eV": -2.4}, "O 2p": {"electrons_per_atom": 4.5, "centre_eV": -4.27, "lower_mark_eV": -7.9, "upper_mark_eV": -1.3}, "N 2p": {"electrons_per_atom": 3.5, "centre_eV": -6.38, "lower_mark_eV": -11.7, "upper_mark_eV": -1.1}, "Cl 3p": {"electrons_per_atom": 5.1, "centre_eV": -3.44, "lower_mark_eV": -6.7, "upper_mark_eV": -1.7}, "F 2p": {"electrons_per_atom": 5.2, "centre_eV": -6.18, "lower_mark_eV": -9.2, "upper_mark_eV": -3.5}}, "shares_within_0.3_eV_of_the_valence_band_top_percent": {"C 2p": 62, "O 2p": 17, "Cl 3p": 9, "F 2p": 5, "N 2p": 4, "H 1s": 1, "the rest": 2}, "shares_within_0.3_eV_of_the_conduction_band_bottom_percent": {"C 2p": 64, "O 2p": 30, "H 1s": 4, "the rest": 2}, "shares_of_the_highest_filled_state_percent": {"C 2p": 62, "O 2p": 16, "Cl 3p": 10, "N 2p": 7, "F 2p": 3, "H 1s": 1, "the rest": 2}, "shares_of_the_lowest_empty_state_percent": {"C 2p": 63, "O 2p": 30, "H 1s": 4, "the rest": 2}}, "structure": {"cell": {"a": 9.053, "b": 9.253, "c": 10.009, "alpha": 99.59, "beta": 101.59, "gamma": 112.79}, "sites": [["C", "2i", 0.0183, 0.3365, 0.3836], ["C", "2i", 0.0391, 0.4335, 0.2907], ["C", "2i", 0.1361, 0.3937, 0.5148], ["C", "2i", 0.1305, 0.2295, 0.9258], ["C", "2i", 0.1758, 0.5869, 0.3278], ["C", "2i", 0.1988, 0.1133, 0.8667], ["C", "2i", 0.2703, 0.0467, 0.4431], ["C", "2i", 0.2746, 0.5441, 0.5537], ["C", "2i", 0.2712, 0.3927, 0.0198], ["C", "2i", 0.293, 0.6405, 0.4596], ["C", "2i", 0.2937, 0.9499, 0.3642], ["C", "2i", 0.2984, 0.0724, 0.9853], ["C", "2i", 0.3196, 0.8323, 0.2672], ["C", "2i", 0.3947, 0.3629, 0.1186], ["C", "2i", 0.4055, 0.2208, 0.1036], ["C", "2i", 0.4602, 0.7634, 0.7744], ["C", "2i", 0.4798, 0.5205, 0.7474], ["H", "2i", 0.0513, 0.1739, 0.9901], ["H", "2i", 0.0918, 0.7783, 0.6428], ["H", "2i", 0.0518, 0.2499, 0.8403], ["H", "2i", 0.0955, 0.0015, 0.795], ["H", "2i", 0.2228, 0.466, 0.0781], ["H", "2i", 0.2127, 0.9819, 0.0259], ["H", "2i", 0.2553, 0.135, 0.5157], ["H", "2i", 0.2802, 0.1694, 0.8042], ["H", "2i", 0.3203, 0.8635, 0.167], ["H", "2i", 0.3336, 0.4666, 0.9549], ["H", "2i", 0.401, 0.7573, 0.4917], ["H", "2i", 0.3731, 0.0162, 0.9457], ["H", "2i", 0.44, 0.831, 0.3102], ["O", "2i", 0.1855, 0.6716, 0.2294], ["O", "2i", 0.4119, 0.8644, 0.7511], ["O", "2i", 0.4549, 0.3821, 0.6956], ["N", "2i", 0.3941, 0.6032, 0.6874], ["Cl", "2i", 0.1065, 0.6315, 0.8737], ["F", "2i", 0.1122, 0.304, 0.6081]], "relaxed_in": "r²SCAN+rVV10", "starting_structure": "a measured one from the Crystallography Open Database"}, "ground_state": {"method": "r²SCAN+rVV10", "program": "our DFT code", "energy_above_hull_meV_per_atom": 336, "magnetic_order": "none"}, "notes_on_the_results": {"notes": ["What a shell has below the lowest energy that is counted, as in the 2s bands of N, O and F, is left out, so its count can be short. That limit may run through a band here, so the marks and centres of N 2p may depend on it.", "The remaining notes are on the crystal's structure and ground state.", "Its volume ends 7% smaller than in the measured structure from which it began. The calculation leaves out thermal and zero-point expansion.", "In our tests on crystals of molecules, so narrow a gap in r²SCAN+rVV10 was typically 25 to 40% narrower than HSE06's, which may itself be too narrow."]}, "run_times": {"this_property": ["Our DFT code, r²SCAN+rVV10 single point with density of states (72 atoms, 36 k-points, 294-point k-mesh for the density of states): 3.1 min on 16 vCPUs (AMD EPYC)."]}}